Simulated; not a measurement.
{"formula": "BaLa2O4", "space_group": "Cmcm", "property": "refractive index and optical absorption", "method": {"name": "r²SCAN by independent particles, moved to HSE06's gap, without excitons, local fields, phonons or spin–orbit coupling", "program": "dft", "known_error": "In our tests on 54 crystals with direct gaps over 1.2 eV, it missed the refractive index measured below the gap by 3% on average, while Abbe numbers were about a quarter too high, and absorption near the edge was often only half the measured."}, "notes": ["r²SCAN misplaces the f levels of La, so the transitions from or to them are unreliable.", "The onsets share the error of HSE06's gap. In our tests on 150 semiconductors to which it gave 1 to 4 eV, HSE06 missed the measured gap by 0.3 eV on average, and was up to about 1 eV too narrow in ionic ones.", "Coordinates of k are in the reciprocal axes of the conventional cell.", "The remaining notes are on the crystal's structure and ground state.", "The gap in r²SCAN is typically 20 to 30% too narrow, by our tests."], "caution": "The crystal's structure or ground state is in some doubt; see the notes after the results.", "structure": {"cell": {"a": 3.632, "b": 12.032, "c": 11.789}, "sites": [["Ba", "4c", 0, 0.1131, 0.25], ["La", "8f", 0, 0.3674, 0.0729], ["O", "4a", 0, 0, 0], ["O", "4c", 0, 0.4585, 0.25], ["O", "8f", 0, 0.2628, 0.6053]], "relaxed_in": "r²SCAN", "starting_structure": "a calculated one from the Alexandria database"}, "values": {"refractive_index_at_long_wavelengths": 1.97, "electronic_permittivity": 3.9, "refractive_index_at_589_nm": 2.01, "refractive_index_at_589_nm_by_polarisation": {"along a": 2.03, "along b": 2.03, "along c": 1.98}, "birefringence_at_long_wavelengths": 0.051, "birefringence_at_589_nm": 0.057, "abbe_number": 35, "onset_of_direct_absorption_at_1_per_μm_eV": 4.51, "onset_above_band_gap_eV": 0.51, "onset_of_direct_absorption_at_10_per_μm_eV": 5.83, "direct_absorption_at_589_nm_per_μm": 0, "efficiency_of_an_ideal_solar_cell_0.5_μm_thick_by_direct_absorption_percent": 0.0}, "ground_state": {"method": "r²SCAN", "program": "dft", "energy_above_hull_meV_per_atom": 40, "magnetic_order": "none"}, "notes_on_the_results": {"notes": ["Every transition is moved up by 0.94 eV, which makes the least direct gap 4.06 eV, as in HSE06. The band gap in HSE06 is 4.00 eV, and without phonons nothing is absorbed between the two.", "The transition across r²SCAN's least direct gap, at the zone-boundary point k = (0, 1, 0), is forbidden or nearly so: its Kane energy 2|p|²/m is under 0.01 eV. The first transition at that point whose mean Kane energy is 1 eV or more lies 1.23 eV higher.", "Direct absorption that is under 1 per μm, but can still matter in a thick piece, begins at the least direct gap of 4.06 eV.", "Some polarisation reaches 1 per μm at 4.39 eV, and at 4.81 eV all of them do, a spread of 0.42 eV. By axis, it is first reached at 4.39 eV along a, 4.55 eV along b and 4.81 eV along c.", "Up to 11 eV, the mean ε₂, smoothed, has peaks of 5.2 at 7.6 eV and 5.4 at 8.7 eV.", "The remaining notes are on the crystal's structure and ground state.", "The crystal lies 40 meV per atom above another structure of this formula, one from the Materials Project in space group Pnma."]}, "run_times": {"this_property": ["HSE06 single point with band energies (14 atoms, 24 k-points, bands at 3 k-points): 21 s on 16 vCPUs (AMD EPYC).", "r²SCAN single point with independent-particle optics, 2 runs (14 atoms, 80 k-points): 23 s (1 k-point for the optics, 83 empty bands) and 6.4 min (109 empty bands) on 4 vCPUs (AMD EPYC).", "Together these used 33 vCPU-minutes."]}}